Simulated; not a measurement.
{"formula": "ZnAs2O4", "space_group": "P2_1/c", "property": "orbital make-up of the electronic states", "method": {"name": "r²SCAN+rVV10, with Löwdin's projections of the states", "program": "our DFT code", "known_error": "In our tests on 61 crystals, our DFT code and VASP agreed within 0.05 eV on a centre and 1 point on a share nine times in ten, but another choice of orbitals often changes a share by 10 to 60% of itself, and typically moves a centre by 0.1 eV, or by 0.3 for an early metal's d and 0.7 for a metal's p."}, "notes": ["Our DFT code projects the states on free atoms' orbitals, made orthogonal by Löwdin's method, and our own script averages over energy, so counts and shares are approximate.", "A shell's centre is the mean energy of the middle 80% of its filled states, over all its element's atoms, and its marks are the means around their 10% and 90% points. Its count includes its share of the bonds, so a formally empty shell has one too.", "What a shell has below the lowest energy that is counted, as in the 2s bands of N, O and F, is left out, so its count can be short.", "In our tests against measurement (in arXiv:1505.05245 and arXiv:2007.11150), r²SCAN put the d states of Zn and Cd 1.6 to 3.2 eV too high.", "Energies are from the valence-band top, and states are counted down to −12 eV, or −17 for Zn 3d and As 4s. A shell may have gaps between its marks, so its centre is a mean and needn't be a level. Weight in a distant band can pull a mark far out, and the centre too.", "The shares of the highest filled and the lowest empty state are means over any states that are degenerate with them. Those within 0.3 eV can differ, since a flatter band nearby can outweigh that state.", "The rest of the states lies in shells that aren't named, such as most elements' outer s, or in no orbital, as between the atoms. Most metals' empty p shells aren't projected on, so their neighbours' counts and shares take in part of that weight.", "The remaining notes are on the crystal's structure and ground state.", "The gap in r²SCAN+rVV10 is typically 20 to 30% too narrow, by our tests."], "values": {"filled_shells": {"Zn 3d": {"electrons_per_atom": 9.9, "centre_eV": -4.49, "lower_mark_eV": -5.7, "upper_mark_eV": -2.4}, "As 4s": {"electrons_per_atom": 1.4, "centre_eV": -6.8, "lower_mark_eV": -10.8, "upper_mark_eV": -0.5}, "As 4p": {"electrons_per_atom": 1.7, "centre_eV": -3.77, "lower_mark_eV": -6.6, "upper_mark_eV": -0.5}, "O 2p": {"electrons_per_atom": 5.1, "centre_eV": -3.27, "lower_mark_eV": -7.2, "upper_mark_eV": -0.8}}, "shares_within_0.3_eV_of_the_valence_band_top_percent": {"O 2p": 58, "As 4p": 19, "As 4s": 16, "Zn 3d": 4, "the rest": 3}, "shares_within_0.3_eV_of_the_conduction_band_bottom_percent": {"As 4p": 63, "O 2p": 15, "As 4s": 2, "the rest": 20}, "shares_of_the_highest_filled_state_percent": {"O 2p": 62, "As 4p": 16, "As 4s": 16, "Zn 3d": 4, "the rest": 2}, "shares_of_the_lowest_empty_state_percent": {"As 4p": 64, "O 2p": 14, "As 4s": 1, "the rest": 22}}, "structure": {"cell": {"a": 4.531, "b": 4.989, "c": 17.469, "beta": 91.07}, "sites": [["Zn", "4e", 0.2452, 0.0122, 0.2487], ["As", "4e", 0.0094, 0.7267, 0.0906], ["As", "4e", 0.4926, 0.7175, 0.9068], ["O", "4e", 0.0093, 0.2346, 0.8091], ["O", "4e", 0.1097, 0.6204, 0.9117], ["O", "4e", 0.3915, 0.6295, 0.0836], ["O", "4e", 0.496, 0.2372, 0.6936]], "relaxed_in": "r²SCAN+rVV10", "starting_structure": "a measured one from the Crystallography Open Database"}, "ground_state": {"method": "r²SCAN+rVV10", "program": "our DFT code", "energy_above_hull_meV_per_atom": 0, "magnetic_order": "none"}, "notes_on_the_results": {"notes": ["The remaining notes are on the crystal's structure and ground state.", "An estimate puts this formula's other structure higher. It rests on a stored DFT result in our DFT code's r²SCAN+D4, shifted by a fit to the scale of our DFT code's r²SCAN+rVV10. Only the shift depends on a structure that a learned potential relaxed."]}, "run_times": {"this_property": ["Our DFT code, r²SCAN+rVV10 single point with density of states (28 atoms, 90 k-points, 528-point k-mesh for the density of states): 66 s on 16 vCPUs (AMD EPYC)."]}}